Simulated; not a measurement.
{"material": "amorphous Ge₂₂Sb₂₂Te₅₆", "family": "selector and phase-change alloys", "design": {"base": "Te", "second": "Ge", "second_percent": 22, "third": "Sb", "third_percent": 22, "fourth": null, "fourth_percent": 0}, "nominal_atomic_percent": {"Ge": 22.0, "Sb": 22.0, "Te": 56.0}, "method": "One cell of this glass, which learned potentials quenched from the melt and DFT then relaxed. One cell's values scatter about the glass's. The melts were cooled under a load, which was chosen to bring six trial glasses near their measured densities. So fast a quench leaves more disorder than a real glass has, and the composition may really crystallise or unmix. VASP then calculated the cells in r²SCAN+rVV10 at one k-point, without spin. A cell counts as relaxed if no force is over 0.15 eV/Å. A learned potential proposes how the ions follow a strain or a field, and directions in which it slides are pinned. That can leave one cell's modulus a fifth too high. The moduli are Voigt's averages, an upper bound. Neighbours are counted within 0.4 Å of the sum of their covalent radii but not across four-membered rings, and their means are over the atoms. The mean bond length averages each kind of bond's median. The formation energy is from the elements' crystals and molecules, whose runs had their own cutoff and k-meshes, with no correction. The electrons' responses are plain r²SCAN's. The spectrum is of independent electrons on a finer mesh, with the empty bands raised by HSE06's shift. Tauc's line is fitted where α is 100,000 to 400,000 per cm. The index is at 1550 nm, from that spectrum alone. The index leaves out the defects' absorption, below the Tauc gap or under 0.25 eV in r²SCAN. A nearly gapless cell's index can be a fifth from the others'.", "check_against_measurements": {"summary": "Against measurements on chalcogenide films and glasses, this method's mean error, and its root-mean-square error in a change, were: density 3% low and 4% (32 cases, and 1 with no value); Young's modulus 14% low and 20% (32 cases); index 7% high and 11% (18 cases); dielectric constant κ 4% high and 24% (8 cases, and 2 with no value); Tauc gap 22% low and 29% (27 cases). Over amorphous materials of all sorts, they were 1% high and 2% for 50 bond lengths, and 1% high and 13% for 53 coordination numbers. Between like materials the Tauc gap did no better than predicting no change. There were too few cases to judge dielectric constant κ. No formation energy or thermal conductivity was compared.", "properties": {"density": {"bar": "met", "least_change_taken_as_resolved": "10%"}, "Young's modulus": {"bar": "missed, with an error in a change of 20%, against a bar of 13% and 44% for predicting no change", "least_change_taken_as_resolved": "22%"}, "refractive index": {"bar": "missed, with an error in a change of 11%, against a bar of 3.5% and 22% for predicting no change", "least_change_taken_as_resolved": "13%"}, "mean bond length": {"bar": "missed, with an error in a change of 2.7% among films, against a bar of 2% and 22% for predicting no change", "least_change_taken_as_resolved": "4%"}, "mean coordination number": {"bar": "missed, with an error in a change of 13% (15% among films), against a bar of 10% and 69% for predicting no change", "least_change_taken_as_resolved": "17%"}}, "failed": {"Tauc gap, between like materials": "an error in a change of 29%, against a bar of 9% and 24% for predicting no change"}}, "atoms_in_the_cell": {"Ge": 22, "Sb": 22, "Te": 56}, "density_g_per_cm3": 5.707, "youngs_modulus_gpa": 25.16, "mean_coordination": 2.74, "mean_bond_length_angstrom": 2.818, "formation_energy_ev_per_atom": 0.032, "bulk_modulus_gpa": 19.634, "shear_modulus_gpa": 9.779, "failures": [], "structure_from_the_learned_potential": {"cubic_cell_side_angstrom": 14.724, "positions_angstrom": {"Ge": [[13.383, 5.692, 6.507], [13.246, 5.499, 1.036], [1.11, 7.865, 12.602], [8.379, 3.35, 13.0], [0.82, 2.469, 0.995], [11.827, 9.793, 10.23], [9.116, 2.13, 6.227], [12.904, 8.324, 0.772], [5.189, 12.989, 5.358], [4.139, 10.374, 2.313], [1.833, 12.916, 3.886], [4.707, 4.192, 11.779], [9.767, 6.252, 9.19], [13.43, 5.701, 10.716], [2.021, 5.341, 3.325], [4.581, 12.586, 11.032], [6.991, 7.16, 12.653], [7.951, 9.94, 9.335], [12.13, 2.302, 13.478], [4.196, 8.586, 0.145], [1.954, 5.88, 14.047], [5.116, 0.994, 12.552]], "Sb": [[12.682, 0.58, 4.983], [9.823, 5.538, 13.761], [12.332, 13.281, 9.634], [0.425, 14.128, 13.236], [3.199, 9.389, 8.748], [1.797, 2.149, 10.096], [1.281, 10.737, 1.293], [8.192, 5.34, 4.861], [8.582, 0.013, 0.377], [1.579, 2.193, 6.222], [14.563, 8.507, 4.203], [5.862, 8.712, 5.562], [8.282, 0.698, 4.105], [6.84, 9.745, 2.223], [11.05, 9.056, 6.183], [12.354, 2.347, 8.725], [8.947, 7.773, 2.343], [3.335, 0.445, 7.794], [6.334, 13.437, 9.231], [4.486, 2.18, 3.352], [13.98, 11.412, 12.819], [8.454, 12.001, 2.908]], "Te": [[8.159, 12.164, 10.948], [2.697, 2.087, 12.837], [13.256, 0.523, 0.482], [3.395, 4.03, 1.318], [2.028, 13.431, 0.777], [10.276, 8.575, 0.018], [10.973, 3.938, 1.034], [4.927, 12.991, 2.76], [9.488, 12.082, 0.229], [11.128, 4.298, 10.92], [9.331, 8.26, 11.051], [14.335, 3.925, 2.994], [7.337, 6.01, 0.453], [5.649, 0.74, 6.031], [13.806, 12.44, 4.215], [13.2, 8.226, 12.778], [10.564, 0.613, 2.384], [4.259, 6.785, 12.506], [13.196, 11.207, 0.861], [11.443, 3.24, 5.739], [13.396, 0.892, 11.075], [4.907, 7.338, 7.89], [5.76, 6.333, 3.868], [5.393, 13.319, 13.426], [6.252, 1.331, 10.218], [6.485, 9.901, 14.142], [10.519, 13.652, 5.862], [3.212, 9.543, 4.582], [14.505, 4.198, 13.628], [7.313, 4.758, 10.99], [9.695, 1.004, 12.649], [4.915, 9.976, 10.907], [2.365, 10.135, 13.393], [3.529, 4.245, 9.336], [6.196, 2.603, 14.285], [11.312, 12.011, 12.063], [8.571, 7.727, 6.706], [7.266, 3.102, 2.941], [14.014, 0.19, 7.451], [12.206, 6.914, 4.153], [14.245, 11.194, 9.683], [2.826, 12.618, 6.538], [9.499, 0.307, 8.068], [10.315, 10.981, 8.241], [1.266, 7.422, 1.433], [1.06, 6.899, 6.14], [12.342, 7.283, 8.577], [7.097, 11.539, 6.233], [10.575, 10.188, 3.546], [3.708, 3.961, 5.396], [1.517, 0.864, 3.713], [14.607, 4.071, 8.737], [2.182, 13.385, 10.567], [7.472, 3.885, 7.181], [14.031, 10.553, 6.217], [1.161, 7.844, 9.972]]}}, "structure_relaxed_by_dft": {"cubic_cell_side_angstrom": 14.923, "positions_angstrom": {"Ge": [[13.559, 5.712, 6.672], [13.53, 5.751, 1.564], [0.913, 8.097, 12.659], [8.64, 3.57, 13.079], [1.041, 2.616, 1.033], [12.005, 9.913, 10.46], [9.271, 2.112, 6.349], [12.924, 8.6, 0.632], [5.39, 13.148, 5.396], [4.221, 10.458, 2.341], [2.028, 13.001, 4.122], [4.906, 4.031, 12.075], [9.939, 6.228, 9.458], [13.655, 5.809, 10.699], [2.15, 5.388, 3.49], [4.395, 12.963, 10.872], [7.048, 7.332, 12.663], [8.018, 9.903, 9.402], [12.386, 2.52, 13.784], [4.11, 8.688, 0.152], [1.7, 6.224, 14.069], [5.452, 0.889, 12.63]], "Sb": [[12.855, 0.632, 5.132], [10.168, 5.677, 13.962], [12.409, 13.451, 9.762], [0.331, 14.392, 13.42], [2.909, 9.422, 8.717], [1.67, 2.233, 10.851], [1.145, 10.953, 1.379], [8.371, 5.416, 4.912], [8.83, 0.604, 0.627], [1.672, 2.09, 6.34], [14.642, 8.558, 4.209], [5.875, 8.72, 5.807], [8.543, 0.748, 4.125], [6.92, 9.792, 2.051], [10.977, 9.04, 6.28], [12.553, 2.372, 8.817], [9.28, 8.089, 2.368], [3.64, 0.563, 7.906], [6.443, 13.587, 9.2], [4.592, 2.223, 3.351], [14.057, 11.698, 13.024], [8.218, 12.217, 2.929]], "Te": [[8.147, 12.171, 10.939], [3.105, 1.969, 13.267], [13.526, 0.645, 0.502], [3.543, 4.135, 1.46], [1.99, 13.536, 0.769], [10.354, 8.986, 14.87], [11.238, 3.959, 1.025], [5.031, 13.088, 2.783], [8.722, 12.786, 0.13], [11.384, 4.376, 11.036], [9.402, 8.332, 11.283], [14.707, 3.85, 3.179], [7.642, 6.271, 0.233], [5.929, 0.71, 5.994], [14.21, 12.738, 4.423], [13.257, 8.349, 12.831], [11.018, 0.523, 2.53], [4.173, 6.544, 13.061], [13.272, 11.354, 0.899], [11.598, 3.247, 5.899], [13.354, 0.786, 11.268], [4.745, 7.386, 8.095], [5.932, 6.489, 3.95], [5.301, 13.342, 13.309], [6.712, 1.208, 10.346], [6.4, 9.978, 14.217], [10.694, 13.809, 5.918], [3.325, 9.668, 4.666], [0.083, 4.197, 13.739], [7.469, 4.851, 11.072], [10.009, 1.174, 12.995], [4.507, 10.316, 10.863], [2.19, 10.274, 13.626], [3.675, 3.604, 9.522], [6.464, 2.591, 14.359], [11.348, 12.125, 12.223], [8.617, 7.627, 6.959], [7.411, 3.183, 3.014], [14.168, 0.168, 7.639], [12.334, 6.904, 3.893], [14.364, 11.397, 9.862], [3.108, 12.845, 6.731], [9.733, 0.232, 8.143], [10.355, 10.963, 8.314], [1.295, 7.378, 1.453], [0.962, 7.016, 6.209], [12.464, 7.409, 8.667], [7.308, 11.626, 6.141], [10.529, 10.481, 3.633], [3.786, 3.88, 5.517], [1.645, 0.752, 3.821], [14.786, 4.162, 8.695], [2.052, 14.211, 10.291], [7.622, 3.908, 7.214], [14.11, 10.598, 6.174], [1.344, 7.499, 10.147]]}}, "run_times": ["melt and quench on a learned NEP in LAMMPS, and an anneal on PET-MAD-S 1.6, 6 runs (100 atoms): 814 to 1,649 s each on 4 vCPUs (AMD EPYC).", "r²SCAN+rVV10 relaxation in VASP, 5 runs (100 atoms): 1,026 to 3,129 s each on 16 vCPUs (AMD EPYC).", "r²SCAN response to a field in VASP, with no result: 98 s on 16 vCPUs (AMD EPYC).", "r²SCAN+rVV10 elastic constants in VASP, 5 runs (100 atoms): 1,234 to 1,702 s each on 16 vCPUs (AMD EPYC).", "HSE06 levels in VASP, 4 runs (100 atoms): 153 to 264 s each on 16 vCPUs (AMD EPYC, Intel Xeon).", "r²SCAN optical spectrum in VASP, 4 runs (100 atoms): 713 to 959 s each on 16 vCPUs (AMD EPYC).", "r²SCAN response to a field in VASP, 3 runs (100 atoms): 1,743 to 3,143 s each on 16 vCPUs (AMD EPYC, Intel Xeon).", "r²SCAN+rVV10 force constants in VASP, 3 runs (100 atoms): 666 to 1,104 s each on 16 vCPUs (AMD EPYC)."]}